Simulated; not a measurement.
{"formula": "In2GaNpCl6", "space_group": "R3", "property": "relaxed structure and formation energy", "method": {"name": "r²SCAN+U (U = 1 eV on Np)", "program": "dft", "known_error": "On 18 oxides and halides of Np and Pu in our tests, each left out of the fit of its elements' energies, it missed measured formation enthalpies by 0.04 eV per atom on average, but, partly against estimated enthalpies, it put some halides 0.05 to 0.27 too low."}, "notes": ["A learned potential took the relaxation's first steps, and DFT finished it. No distortion of lower symmetry was looked for, except any that an order of spins or orbitals brings, so the crystal may be unstable against one.", "The values with spin–orbit coupling rest on a further run, with no atom moved and the spins started along c. All the others leave it out.", "The hull is built from a list of measured and predicted phases of these elements, in the same method. Most of those were relaxed by a learned potential and then loosely by DFT, which in a few left the potential's cell as it was.", "The energies of the metals with a U, and of O₂, F₂ and Cl₂, each have a shift that is fitted to measured formation enthalpies.", "In our tests on halides, partly against estimated enthalpies, the method favoured trivalent Np too much, by up to 0.25 eV per atom, which bears on the energy above the hull.", "A label such as In1 counts that element's sites, in the structure's order.", "Our list of phases has no other structure of this formula, so none was compared.", "The moments on neptunium are the spins alone, without the orbital moment, which opposes the spin and is usually as large or larger. The real moments on neptunium, and their order, may be quite different, or they may vanish.", "Neptunium has no stable isotope, so this crystal is radioactive.", "The formation energy isn't corrected for spin–orbit coupling.", "In our tests on NpO₂ and PuO₂, the gap in r²SCAN+U was 0.9 to 1.4 eV too narrow (against the measured gaps in McCleskey et al., J. Appl. Phys. 113, 013515, 2013).", "With spin–orbit coupling a gap in r²SCAN+U is usually too narrow, so it needn't be nearer the real one than the gap without.", "r²SCAN+U can choose the wrong magnetic order, or give one to a crystal that really has none."], "caution": "Some of these results are doubtful; see the notes after them.", "structure": {"cell": {"a": 7.864, "c": 18.312}, "sites": [["In", "3a", 0, 0, 0], ["In", "3a", 0, 0, 0.4926], ["Ga", "3a", 0, 0, 0.2243], ["Np", "3a", 0, 0, 0.7152], ["Cl", "9b", -0.0052, 0.4162, 0.4549], ["Cl", "9b", 0.0839, 0.6916, 0.2807]], "relaxed_in": "r²SCAN+U (U = 1 eV on Np)", "before_relaxation": {"source": "a calculated one from the Alexandria database", "space_group": "R3", "cell": {"a": 7.757, "c": 19.728}, "sites": [["In", "3a", 0, 0, 0], ["In", "3a", 0, 0, 0.4962], ["Ga", "3a", 0, 0, 0.2112], ["Np", "3a", 0, 0, 0.7048], ["Cl", "9b", 0.0044, 0.4112, 0.4439], ["Cl", "9b", 0.0831, 0.7073, 0.2814]]}}, "values": {"formation_energy_eV_per_atom": -1.461, "energy_above_hull_meV_per_atom": 100, "band_gap_eV": 2.74, "gap_is_direct": false, "least_direct_gap_eV": 2.79, "density_g_per_cm3": 3.8, "volume_Å3_per_atom": 32.69, "magnetic_order": "ferromagnetic", "kind_of_order_is_decided_in_this_method": false, "net_moment_μB_per_formula_unit": 4.0, "band_gap_with_spin_orbit_eV": 2.61, "dimensions_of_bonding": 3, "is_polar": true, "nearest_neighbours_Å": {"Np–Cl": 2.74, "Ga–Cl": 2.99, "In–Cl": 3.04}, "neighbours": {"In1": "6 Cl at 3.22 Å", "In2": "6 Cl (3 at 3.04 and 3 at 3.36 Å)", "Ga": "6 Cl (3 at 2.99 and 3 at 3.00 Å) [GaCl₆ octahedron, angles 80 to 109°]", "Np": "6 Cl (3 at 2.74 and 3 at 2.78 Å) [NpCl₆ octahedron, angles 80 to 98°]", "Cl1": "1 Np at 2.74 Å, 1 Ga at 2.99 Å and 2 In at 3.22 and 3.36 Å", "Cl2": "1 Np at 2.78 Å, 1 Ga at 3.00 Å and 2 In at 3.04 and 3.22 Å"}, "lowest_mixture_of_other_formulas": [{"formula": "In7Cl9", "space_group": "Pa-3", "share_of_atoms": 0.421, "formation_energy_eV_per_atom": -1.085, "structure_is_from": "the Materials Project"}, {"formula": "NpCl3", "space_group": "P6_3/m", "share_of_atoms": 0.4, "formation_energy_eV_per_atom": -2.461, "structure_is_from": "the Materials Project"}, {"formula": "InGaCl4", "space_group": "P2/c", "share_of_atoms": 0.095, "formation_energy_eV_per_atom": -1.262, "structure_is_by_analogy": true}, {"formula": "Ga", "share_of_atoms": 0.084}], "energy_above_that_mixture_meV_per_atom": 100}, "notes_on_the_results": {"notes": ["Through its 6 Cl, In1 shares a face with 1 Ga, edges with 3 Np, and corners with 6 In (In–Cl–In 110 to 125°) and 3 Ga. Through its 6 Cl, In2 shares a face with 1 Np, edges with 3 Ga, and corners with 6 In (In–Cl–In 110 to 125°) and 3 Np. Through its 6 Cl, Ga shares a face with 1 In, edges with 3 In, and corners with 3 In and 6 Np. Through its 6 Cl, Np shares a face with 1 In, edges with 3 In, and corners with 3 In and 6 Ga.", "The formation energy is relative to tetragonal In, α-Ga, Np's fitted energy and Cl₂'s fitted energy.", "The magnetic order is undecided, since the lowest states are too close to rank with confidence. The spins lie 7.6 Å or more apart and hardly couple, so they would be paramagnetic at all but the lowest temperatures.", "Occupations of the f shells' natural orbitals, out of 1 for each spin, with U = 1 eV on Np: Np, majority 1.00 × 3, 0.99, 0.04 × 2, 0.01 and minority 0.04 × 2, 0.03, 0.01 × 3, 0.00. These 5f orbitals are found without spin–orbit coupling, which would mix them, so the real states are combinations of them.", "The electrons with a U may settle in several states, and this is the lowest that a search found in this cell.", "The band gap is indirect, from the zone-boundary point k = (0, 0, 1.5) to the zone-boundary point k = (0, 0.5, 1). Both edges of the gap belong to the majority spin. The least direct gap within one spin lies at the zone-boundary point k = (0, 0, 1.5). Here k is in the reciprocal axes of the conventional cell."]}, "run_times": {"relaxation_and_ground_state": ["The learned potential PET-OMat, first guess at the structure, which DFT may not use (10 atoms): 19 s on 4 vCPUs (AMD EPYC).", "r²SCAN+U single point, 8 runs (spin-polarised): from 11 s (10 atoms, 16 k-points, light settings) to 2.2 min (10 atoms, 3×3×3 k-mesh) on 4 vCPUs (Intel Xeon), summing to 5.1 min.", "r²SCAN+U single point, 5 runs (20 atoms, spin-polarised, light settings): from 16 s to 1.7 min (both of those: 32 k-points) on 16 vCPUs (Intel Xeon), summing to 3.9 min.", "r²SCAN+U search for the lowest filling of the orbitals, 2 runs (10 atoms, 2×2×2 k-mesh, spin-polarised, light settings): 13 to 30 s each on 4 vCPUs (Intel Xeon).", "r²SCAN+U relaxation, 7 runs (spin-polarised): from 62 s (10 atoms, 3×3×3 k-mesh, 2 steps) to 7.8 min (20 atoms, 18 k-points, 15 steps) on 16 vCPUs (Intel Xeon), summing to 20 min.", "r²SCAN+U single point with band energies, 2 runs (10 atoms, 128 k-points, spin-polarised): 28 s (bands at 32 k-points) and 46 s (bands at 47 k-points) on 16 vCPUs (Intel Xeon).", "r²SCAN+U single point with band energies (10 atoms, 3×3×3 k-mesh, bands at 13 k-points, spin-polarised): 36 s on 4 vCPUs (Intel Xeon).", "r²SCAN+U+SOC single point with band energies, 2 runs (10 atoms, 3×3×3 k-mesh): 89 s (bands at 13 k-points) and 8.2 min (with a search for the band edges over many further k-points) on 16 vCPUs (Intel Xeon).", "Together these used 9.6 vCPU-hours."]}}